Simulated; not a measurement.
{"formula": "Tl2PtBr4Cl2", "space_group": "C2/m", "property": "effective masses", "method": {"name": "r²SCAN+rVV10 without spin–orbit coupling or phonons, as the bare bands' conductivity masses, averaged over each edge's carriers at 300 K", "program": "The DFT code and BoltzTraP2 26.3.1", "known_error": "In our tests against HSE06 with spin–orbit coupling, r²SCAN's mean masses were 8% off for the electrons of 12 semiconductors and 13% off for the holes of nine, which were mostly too light."}, "notes": ["A carrier's mass is the harmonic mean over directions.", "The distance to the next band is the least at one k-point, among the states within 0.1 eV of the edge.", "Spin–orbit coupling on its heavy atoms can change the masses markedly.", "Coordinates of k are in the reciprocal axes of the conventional cell.", "The remaining notes are on the crystal's structure and ground state.", "In our tests on compounds of Rh, Ir, Pd, Pt or Au with oxygen or a halogen, the gap in r²SCAN+rVV10 was typically 30 to 50% narrower than HSE06's, which may itself be too wide."], "structure": {"cell": {"a": 12.092, "b": 7.16, "c": 7.246, "beta": 126.54}, "sites": [["Tl", "4i", 0.2493, 0, 0.7323], ["Pt", "2a", 0, 0, 0], ["Br", "8j", 0.0156, 0.2438, 0.7742], ["Cl", "4i", 0.2389, 0, 0.2655]], "relaxed_in": "r²SCAN+rVV10", "starting_structure": "a calculated one from the Alexandria database"}, "values": {"electron_mass_mₑ": 0.54, "electron_masses_by_direction_mₑ": {"along b": 0.46, "at 4° from c": 0.48, "at 4° from the normal to the bc plane": 0.75}, "electron_density_of_states_mass_mₑ": 0.84, "effective_density_of_conduction_states_at_300_K_per_cm3": 1.9e+19, "conduction_bottom_at": "zone-boundary point k = (0.5, 0.5, −0.5)", "distance_to_the_next_conduction_band_eV": 1.11, "hole_mass_mₑ": 1.7, "hole_masses_by_direction_mₑ": {"at 3° from the normal to the bc plane": 1.2, "along b": 1.7, "at 3° from c": 2.6}, "hole_density_of_states_mass_mₑ": 6.0, "effective_density_of_valence_states_at_300_K_per_cm3": 3.7e+20, "valence_top_at": "zone-boundary point k = (1, 0, 0)", "distance_to_the_next_valence_band_eV": 0.0}, "ground_state": {"method": "r²SCAN+rVV10", "program": "dft", "energy_above_hull_meV_per_atom": 2, "magnetic_order": "none"}, "run_times": {"this_property": ["r²SCAN+rVV10 single point with band energies, 6 runs (9 atoms, 48 k-points): from 4 s (bands at 57 k-points) to 16 s (bands at 320 k-points) on 16 vCPUs, summing to 58 s.", "r²SCAN+rVV10 single point with band energies (9 atoms, 48 k-points, bands at 1 k-point): 7 s on 4 vCPUs (AMD EPYC).", "BoltzTraP2, band interpolation and Boltzmann transport (9 atoms, 6 bands, 770 irreducible k-points): 40 s on 4 vCPUs (Intel Xeon).", "Together these used 19 vCPU-minutes."]}}